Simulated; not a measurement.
{"material": "amorphous Si₇₇Y₁₈La₅ oxide", "family": "silicate, aluminate and oxynitride glasses", "design": {"Al": 0, "Mg": 0, "Sr": 0, "La": 5, "Y": 18, "Sc": 0, "Ta": 0, "Ti": 0, "nitrogen": 0}, "nominal_atomic_percent": {"Si": 26.69, "Y": 6.24, "La": 1.73, "O": 65.34}, "method": "A learned potential (a NEP fitted to r²SCAN) cooled 16 melts of about 401 atoms from 4006 K at 7 K/ps in LAMMPS. Anions were kept from pairing in the melts, and any percentage of N in the name is of the anions. The densities and neighbours are the potential's, at 300 K, over the 16 that stayed amorphous. The mean coordination counts the anions around a cation, which lie within 3.2 Å of La, 2.1 Å of Si and 3 Å of Y. The neighbours are counted in the same way. The rest are means over small cells, which the potential quenched faster. r²SCAN in the DFT code relaxed the atoms without spin, in a cell whose volume the potential had set, and HSE06 was run on the result. A gap lies between a cell's highest filled and lowest empty levels at Γ, so tail and defect states count. The formation energy is from the elements' crystals and O₂ and N₂ molecules, with no correction. The quench is many orders of magnitude faster than any real melt's, and the glass has no hydrogen or pores, so a deposited film may be denser or lighter. This composition may crystallise or unmix when it is really melted.", "check_against_measurements": {"summary": "This method's density was compared with 56 measurements on bulk silicate, aluminate and oxynitride glasses, of which 23 were new after the potential's last refit. It was 4% low on average and 11% low at worst, in the only glass with Ta, and a change between two glasses was off by 3.7% (root mean square). Only one glass had Ti, and every one with nitrogen also had Mg, Sr, Sc, Y or La. The number density is the same quantity over the known mean mass, so it has the same errors. No deposited film was compared, and nor was any gap, formation energy or coordination number.", "properties": {"density": {"bar": "met", "least_change_taken_as_resolved": "8%"}, "number density": {"bar": "met", "least_change_taken_as_resolved": "8%"}}}, "density_g_per_cm3": {"mean": 2.926, "standard_error": 0.01}, "atoms_per_nm3": {"mean": 68.001, "standard_error": 0.24}, "mean_coordination": {"mean": 4.522, "standard_error": 0.009}, "formation_energy_ev_per_atom": {"mean": -3.093, "standard_error": 0.01}, "r2scan_gap_ev": {"mean": 4.638, "standard_error": 0.103}, "hse06_gap_ev": {"mean": 5.883, "standard_error": 0.089}, "each_glass_density_g_per_cm3": [2.875, 2.943, 2.89, 2.95, 2.928, 2.941, 2.921, 2.848, 2.99, 2.893, 2.9, 2.911, 2.916, 2.992, 2.988, 2.934], "neighbours": {"La": {"O": {"number": 6.804, "distance_angstrom": 2.579}}, "Si": {"O": {"number": 4.003, "distance_angstrom": 1.629}}, "Y": {"O": {"number": 6.105, "distance_angstrom": 2.348}}}, "small_cells": {"asked": 6, "relaxed": 6, "with_hse06": 6, "whose_relaxation_ended_early": 0, "with_crystalline_order": 0}, "run_times": ["a learned potential's quench at 7 K/ps in LAMMPS, 4 melts to a run, 4 runs (401 atoms): 3,511 to 3,870 s each on 4 vCPUs (AMD EPYC).", "a learned potential's quench of 6 small cells in LAMMPS (81 atoms): 211 s on 4 vCPUs (AMD EPYC).", "r²SCAN relaxation, 6 runs (78 to 83 atoms): 46 to 171 s each on 16 vCPUs (Intel Xeon).", "r²SCAN single point, 6 runs (78 to 83 atoms): 8 to 23 s each on 16 vCPUs (Intel Xeon).", "HSE06 single point, 6 runs (78 to 83 atoms): 23 to 37 s each on 16 vCPUs (Intel Xeon)."]}